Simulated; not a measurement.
{"material": "Pm-3m BaMoO₃(100) on Pmmn CuTe(001)", "family": "joints between two conductors", "design": {"substrate": "CuTe", "film": "BaMoO3", "fit": 1}, "method": "One abrupt interface between two stoichiometric slabs in vacuum, at 0 K, with the film strained to the substrate. Indices are on the axes of each space group's standard setting. Each crystal was relaxed beforehand in r²SCAN+rVV10 in VASP. The learned potential PET-MAD ranked its faces and endings, and with D3 chose the arrangement, and but for magnetic metals and some other magnets set the film's thinning and inner displacements and each slab's far face, which DFT holds as they are. r²SCAN+rVV10 in our DFT code (PAW, 480 eV, dipole correction) relaxed up to 6 Å on each side of the interface, and the same atoms of each slab alone, for up to three pairs of endings. The values are those of the pair with the highest work of separation less the cost of its two cuts, which is the potential's less what the bare slabs gain in DFT.", "check_against_measurements": {"summary": "The works were compared with published values for 30 pairs. The 6 pairs of solid elements, whose values rest on estimated surface energies, were 0.27 J/m² off (root mean square), but the 24 of a metal on a carbide, nitride or boride, mostly measured as liquid drops and then raised by 28% (the median by which the solid metals' calculated surface energies exceed their liquids' measured surface tensions), were 1.3 J/m² too high on average, and their differences hardly beat predicting none (1.15 against 1.26 J/m²). The work functions of 41 faces, nearly all of elements, were 0.31 eV off, and 0.11 eV too low on average. Works between other compounds, and the distance, are unchecked. About a fifth of the library was added after this comparison: most of its magnets, ordered alloys and semimetals, every crystal of over 24 atoms, and those with Pr, Nd or a noble gas.", "properties": {"work of separation": {"bar": "missed, with an error in a change of 1.18 J/m², against a bar of 0.45 and 1.44 for predicting no change", "least_change_taken_as_resolved": "1.45 J/m²"}, "contact potential": {"bar": "missed, with an error in a change of 0.41 eV, against a bar of 0.30 and 0.82 for predicting no change", "least_change_taken_as_resolved": "0.45 eV"}}}, "warnings": ["Nothing tests how far the two crystals would react in time, or whether this interface could be grown. Other faces, endings or oxygen contents can give very different values."], "substrate": {"formula": "CuTe", "space_group": "Pmmn", "lattice_lengths_A": [3.195, 3.984, 7.101], "face": "(001)", "cells_in_the_ending": 1, "outer_planes_before_relaxing": "Te, Cu at 1.7 Å, Cu at 2.2 Å", "on_the_relaxed_bare_face": "each element's outermost atom lies at a depth of 0.0 Å for Te and 1.7 Å for Cu", "bare_work_function_eV": 4.7}, "film": {"formula": "BaMoO3", "space_group": "Pm-3m", "lattice_lengths_A": [4.03, 4.03, 4.03], "face": "(100)", "cells_in_the_ending": 1, "outer_planes_before_relaxing": "BaO, MoO₂ at 2.0 Å", "on_the_relaxed_bare_face": "each element's outermost atom lies at a depth of 0.0 Å for O, 0.1 Å for Ba and 2.0 Å for Mo", "note": "The lattice lengths are the unstrained crystal's, and the bare levels the strained film's.", "bare_work_function_eV": 1.65}, "fit": "4 cells of BaMoO₃(100) on 5 of CuTe(001), with [010] along [010], in 63.6 Å² and 100 atoms; the film is strained by −0.9% and −1.1% in the plane and +0.9% along its normal", "values": {"work_of_separation_J_per_m2": 1.03, "shortest_distance_across_A": 3.18, "contact_potential_eV": -3.05}, "standard_errors": {}, "definitions": {"work_of_separation_J_per_m2": "The energy to part the interface into two relaxed slabs, with the film still strained.", "shortest_distance_across_A": "The shortest distance between an atom of the substrate and one of the film.", "contact_potential_eV": "The film's work function less the substrate's, on the bare faces that join."}, "search": ["the learned potential PET-MAD, with D3's dispersion, relaxed 32 placings of 2 pairs of endings, and has a work of separation of 1.10 J/m² for this one", "CuTe ends, before relaxing and in one cell of its face, in Te, Cu at 1.7 Å, Cu at 2.2 Å", "BaMoO₃ ends, before relaxing and in one cell of its face, in BaO, MoO₂ at 2.0 Å"], "other_endings": ["in the same DFT with BaMoO₃ ending in MoO₂, BaO at 2.0 Å, which ranks 0.09 J/m² behind: contact potential −1.51 eV and work of separation 0.95 J/m², with a bare work function of 3.18 eV for BaMoO₃ and Mo–Te nearest across (its joined cell's furthest atom, of Te, moved 0.29 Å)"], "bonding": "shortest distance across 3.18 Å (O–Te, the film's atom first); contacts within 1.17 times their covalent radii and 0.7 Å of both atoms' shortest: Ba–Te 12.6 per nm² at 3.60–3.72 Å", "structure": {"cell_A": [[0.0, 3.984, 0.0], [-15.974, 0.0, 0.0], [0.0, 0.0, 38.4]], "symbols": "Te Cu Cu Te Te Cu Cu Te Te Cu Cu Te Te Cu Cu Te Te Cu Cu Te Te Cu Cu Te Te Cu Cu Te Te Cu Cu Te Te Cu Cu Te Te Cu Cu Te Mo O O Ba O Mo O O Ba O Mo O O Ba O Mo O O Ba O Mo O O Ba O Mo O O Ba O Mo O O Ba O Mo O O Ba O Mo O O Ba O Mo O O Ba O Mo O O Ba O Mo O O Ba O", "substrate_atoms": 40, "positions_from_the_learned_potential_A": [[-11.18, 3.97, 7.21], [-11.18, 1.98, 8.87], [-12.77, 3.98, 9.39], [-12.78, 1.98, 11.04], [-11.16, 3.98, 14.13], [-11.16, 1.99, 15.77], [-12.75, 0.0, 16.27], [-12.77, 2.0, 17.96], [-7.99, 3.97, 7.21], [-7.99, 1.98, 8.87], [-9.58, 3.98, 9.39], [-9.59, 1.98, 11.04], [-7.97, 3.98, 14.13], [-7.96, 1.99, 15.78], [-9.55, 3.98, 16.28], [-9.58, 1.99, 17.97], [-4.79, 3.97, 7.21], [-4.79, 1.98, 8.87], [-6.38, 3.98, 9.39], [-6.39, 1.98, 11.04], [-4.8, 0.0, 14.13], [-4.8, 1.99, 15.78], [-6.38, 0.0, 16.3], [-6.38, 1.99, 18.01], [-1.6, 3.97, 7.21], [-1.6, 1.98, 8.87], [-3.19, 3.98, 9.39], [-3.2, 1.98, 11.04], [-1.6, 3.98, 14.13], [-1.62, 1.99, 15.76], [-3.22, 0.0, 16.28], [-3.18, 1.99, 17.97], [-14.38, 3.97, 7.21], [-14.38, 1.98, 8.87], [-15.97, 3.98, 9.39], [-0.0, 1.98, 11.04], [-14.37, 0.0, 14.14], [-14.37, 1.99, 15.77], [-0.01, 0.0, 16.27], [-15.97, 1.99, 17.96], [-10.35, 2.01, 31.1], [-10.35, 0.01, 31.19], [-12.35, 2.0, 31.19], [-12.35, 0.01, 29.21], [-10.35, 2.0, 29.16], [-10.35, 2.01, 27.11], [-10.35, 0.01, 27.13], [-12.35, 2.0, 27.13], [-12.35, 0.01, 25.1], [-10.35, 2.01, 25.1], [-10.34, 2.0, 23.05], [-10.34, 0.01, 23.07], [-12.34, 2.0, 23.08], [-12.34, 0.01, 20.9], [-10.37, 2.01, 21.15], [-6.36, 2.01, 31.1], [-6.36, 0.01, 31.19], [-8.36, 2.0, 31.19], [-8.36, 0.01, 29.21], [-6.36, 2.0, 29.16], [-6.36, 2.01, 27.11], [-6.36, 0.01, 27.13], [-8.35, 2.0, 27.13], [-8.36, 0.01, 25.09], [-6.36, 2.01, 25.1], [-6.36, 2.0, 23.06], [-6.35, 0.01, 23.07], [-8.35, 2.0, 23.06], [-8.34, 0.01, 20.8], [-6.36, 2.01, 21.16], [-2.37, 2.01, 31.1], [-2.36, 0.01, 31.19], [-4.36, 2.0, 31.19], [-4.36, 0.01, 29.21], [-2.36, 2.0, 29.16], [-2.37, 2.01, 27.11], [-2.36, 0.01, 27.13], [-4.36, 2.0, 27.13], [-4.36, 0.01, 25.09], [-2.37, 2.0, 25.1], [-2.37, 2.0, 23.05], [-2.37, 0.01, 23.07], [-4.36, 2.0, 23.07], [-4.38, 0.01, 20.8], [-2.35, 2.0, 21.15], [-14.35, 2.01, 31.1], [-14.34, 0.01, 31.19], [-0.37, 2.0, 31.19], [-0.37, 0.01, 29.21], [-14.34, 2.0, 29.16], [-14.35, 2.01, 27.11], [-14.34, 0.01, 27.13], [-0.37, 2.0, 27.13], [-0.37, 0.01, 25.1], [-14.34, 2.01, 25.1], [-14.34, 2.0, 23.05], [-14.34, 0.01, 23.07], [-0.37, 2.0, 23.08], [-0.38, 0.01, 20.91], [-14.35, 2.01, 21.16]], "relaxed_positions_A": [[-11.18, 3.97, 7.21], [-11.18, 1.98, 8.87], [-12.77, 3.98, 9.39], [-12.78, 1.98, 11.04], [-11.16, 3.98, 14.16], [-11.14, 1.99, 15.79], [-12.75, 0.0, 16.28], [-12.78, 2.0, 17.96], [-7.99, 3.97, 7.21], [-7.99, 1.98, 8.87], [-9.58, 3.98, 9.39], [-9.59, 1.98, 11.04], [-7.97, 3.98, 14.16], [-7.95, 1.99, 15.8], [-9.54, 3.98, 16.3], [-9.58, 1.99, 17.99], [-4.79, 3.97, 7.21], [-4.79, 1.98, 8.87], [-6.38, 3.98, 9.39], [-6.39, 1.98, 11.04], [-4.8, -0.0, 14.15], [-4.82, 1.99, 15.8], [-6.38, -0.0, 16.31], [-6.38, 1.99, 18.01], [-1.6, 3.97, 7.21], [-1.6, 1.98, 8.87], [-3.19, 3.98, 9.39], [-3.2, 1.98, 11.04], [-1.61, 3.98, 14.16], [-1.63, 1.99, 15.78], [-3.23, 0.0, 16.3], [-3.19, 1.99, 17.99], [-14.38, 3.97, 7.21], [-14.38, 1.98, 8.87], [-15.97, 3.98, 9.39], [-0.0, 1.98, 11.04], [-14.37, 0.0, 14.17], [-14.37, 1.99, 15.78], [-0.02, 0.0, 16.28], [-15.97, 2.0, 17.96], [-10.35, 2.01, 31.16], [-10.35, 0.01, 31.25], [-12.35, 2.0, 31.25], [-12.35, 0.01, 29.27], [-10.35, 2.0, 29.22], [-10.35, 2.0, 27.17], [-10.35, 0.01, 27.19], [-12.35, 2.0, 27.19], [-12.35, 0.01, 25.14], [-10.35, 2.0, 25.19], [-10.35, 2.0, 23.11], [-10.35, 0.01, 23.12], [-12.35, 2.0, 23.13], [-12.34, 0.01, 20.93], [-10.36, 2.0, 21.19], [-6.36, 2.01, 31.16], [-6.36, 0.01, 31.25], [-8.36, 2.0, 31.25], [-8.36, 0.01, 29.27], [-6.36, 2.0, 29.22], [-6.36, 2.0, 27.17], [-6.36, 0.01, 27.19], [-8.35, 2.0, 27.19], [-8.35, 0.01, 25.14], [-6.36, 2.0, 25.19], [-6.36, 2.0, 23.11], [-6.36, 0.01, 23.12], [-8.35, 2.0, 23.12], [-8.34, 0.01, 20.87], [-6.36, 2.0, 21.19], [-2.37, 2.01, 31.16], [-2.36, 0.01, 31.25], [-4.36, 2.0, 31.25], [-4.36, 0.01, 29.27], [-2.36, 2.0, 29.22], [-2.36, 2.0, 27.17], [-2.36, 0.01, 27.19], [-4.36, 2.0, 27.19], [-4.36, 0.01, 25.14], [-2.37, 2.0, 25.19], [-2.37, 2.0, 23.11], [-2.37, 0.01, 23.12], [-4.36, 2.0, 23.12], [-4.38, 0.01, 20.87], [-2.36, 2.0, 21.19], [-14.35, 2.01, 31.16], [-14.34, 0.01, 31.25], [-0.37, 2.0, 31.25], [-0.37, 0.01, 29.27], [-14.34, 2.0, 29.22], [-14.35, 2.0, 27.17], [-14.34, 0.01, 27.19], [-0.37, 2.0, 27.19], [-0.37, 0.01, 25.14], [-14.34, 2.0, 25.19], [-14.34, 2.0, 23.11], [-14.34, 0.01, 23.12], [-0.37, 2.0, 23.13], [-0.38, 0.01, 20.93], [-14.35, 2.0, 21.19]], "largest_force_eV_per_A": 0.026}, "run_times": ["structure search with the learned potential PET-MAD and D3 (100 atoms): 204 s on 16 vCPUs (AMD EPYC).", "r²SCAN+rVV10 relaxation of a slab in our DFT code, 2 runs (40 to 100 atoms): 53 to 436 s each on 16 vCPUs (Intel Xeon).", "r²SCAN+rVV10 single point of a slab in our DFT code, 2 runs (40 to 100 atoms): 68 to 257 s each on 16 vCPUs (Intel Xeon).", "r²SCAN+rVV10 relaxation of a slab in our DFT code, 3 runs (60 to 100 atoms): 258 to 3,681 s each on 16 vCPUs (Intel Xeon).", "r²SCAN+rVV10 single point of a slab in our DFT code, 3 runs (60 to 100 atoms): 191 to 2,381 s each on 16 vCPUs (Intel Xeon)."]}